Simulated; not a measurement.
{"formula": "Rh2Ga13", "space_group": "P-1", "property": "electric field gradients and quadrupole couplings", "method": {"name": "r²SCAN", "program": "dft", "known_error": "In our tests on 74 crystals, 83 quadrupole couplings of various elements lay typically 10% from the measured ones, and within 25% four times in five, though small ones can be far off."}, "notes": ["The gradients are for atoms at rest. Vzz is the tensor's principal value of largest size. A coupling is the size of eQVzz/h, for the isotope's tabulated quadrupole moment Q (Stone, IAEA, INDC(NDS)-0833, 2021). A site's number counts its element's sites in the structure's order."], "caution": "Some of these results are doubtful; see the notes after them.", "values": {"sites": {"Rh": {"Vzz_1e21_V_per_m2": 4.44, "asymmetry": 0.49}, "Ga1": {"Vzz_1e21_V_per_m2": -18.0, "asymmetry": 0.64, "Vzz_axis": "towards a neighbouring Rh", "isotope": "69Ga", "quadrupole_coupling_size_MHz": 74.3, "highest_NQR_line_MHz": 39.6}, "Ga2": {"Vzz_1e21_V_per_m2": 7.81, "asymmetry": 0.91, "Vzz_axis": "at 89° to its shortest bond (to Rh)", "isotope": "69Ga", "quadrupole_coupling_size_MHz": 32.3, "highest_NQR_line_MHz": 18.2}, "Ga3": {"Vzz_1e21_V_per_m2": 5.45, "asymmetry": 0.73, "Vzz_axis": "at 80° to its shortest bond (to Ga)", "isotope": "69Ga", "quadrupole_coupling_size_MHz": 22.6, "highest_NQR_line_MHz": 12.2}, "Ga4": {"Vzz_1e21_V_per_m2": 6.59, "asymmetry": 0.41, "Vzz_axis": "at 86° to its shortest bond (to Rh)", "isotope": "69Ga", "quadrupole_coupling_size_MHz": 27.3, "highest_NQR_line_MHz": 14.0}, "Ga5": {"Vzz_1e21_V_per_m2": -9.55, "asymmetry": 0.7, "Vzz_axis": "at 19° to its shortest bond (to Rh)", "isotope": "69Ga", "quadrupole_coupling_size_MHz": 39.5, "highest_NQR_line_MHz": 21.3}, "Ga6": {"Vzz_1e21_V_per_m2": -6.94, "asymmetry": 0.66, "Vzz_axis": "at 13° to its shortest bond (to Rh)", "isotope": "69Ga", "quadrupole_coupling_size_MHz": 28.7, "highest_NQR_line_MHz": 15.4}, "Ga7": {"Vzz_1e21_V_per_m2": 5.94, "asymmetry": 0.94, "Vzz_axis": "at 81° to its shortest bond (to Rh)", "isotope": "69Ga", "quadrupole_coupling_size_MHz": 24.6, "highest_NQR_line_MHz": 14.0}}}, "structure": {"cell": {"a": 5.235, "b": 6.625, "c": 7.8, "alpha": 76.08, "beta": 83.28, "gamma": 90.37}, "sites": [["Rh", "2i", 0.212, 0.0838, 0.6914], ["Ga", "1a", 0, 0, 0], ["Ga", "2i", 0.0326, 0.207, 0.3956], ["Ga", "2i", 0.2219, 0.4643, 0.0993], ["Ga", "2i", 0.2597, 0.7811, 0.2716], ["Ga", "2i", 0.2515, 0.4341, 0.7545], ["Ga", "2i", 0.4636, 0.7808, 0.5783], ["Ga", "2i", 0.4574, 0.838, 0.9149]], "relaxed_in": "r²SCAN", "starting_structure": "a calculated one from the Alexandria database"}, "ground_state": {"method": "r²SCAN", "program": "dft", "energy_above_hull_meV_per_atom": 92, "magnetic_order": "none"}, "notes_on_the_results": {"notes": ["By Löwdin's projections, Ga1's p orbital along the axis of Vzz holds 0.81 electrons, and the two across it 0.50 each on average; Ga2's p orbital along the axis of Vzz holds 0.55 electrons, and the two across it 0.69 each on average; Ga5's p orbital along the axis of Vzz holds 0.71 electrons, and the two across it 0.55 each on average. These counts move charge from anions to cations, so they compare only between sites with like neighbours, and to about 0.03 electron. In our tests such counts followed large changes of a gradient, but not always those of about 10%.", "At Rh, a coarser mesh of k-points may change the gradient by up to a quarter, or by 0.04 × 10²¹ V/m² where it is small.", "Where the asymmetry is near 1, Vzz's sign and axis say little."]}, "run_times": {"this_property": ["r²SCAN single point with electric field gradients, 2 runs (15 atoms): 36 s (360 k-points) and 2.0 min (756 k-points) on 16 vCPUs (Intel Xeon).", "r²SCAN single point (15 atoms, 360 k-points): 50 s on 16 vCPUs (Intel Xeon).", "Together these used 54 vCPU-minutes."]}}